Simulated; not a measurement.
{"formula": "EuRhAl4Si2", "space_group": "P4/mmm", "property": "Mössbauer parameters", "of": {"nucleus": "151Eu"}, "method": {"name": "r²SCAN", "program": "dft", "known_error": "In our tests its isomer shifts missed 26 measured ones by 1.3 mm/s on average, of a range of 14."}, "notes": ["The parameters are for atoms at rest. Velocities are for the γ ray of 21.54 keV. The coupling is eQVzz, for the ground level's tabulated quadrupole moment Q of +903 mb (Stone, IAEA, INDC(NDS)-0833, 2021).", "The isomer shift is against EuF₃, from the density at the nucleus by a straight line that is fitted to the measured shifts of 26 sites. It spreads the shifts of Eu(II) about half as widely again as they are measured. For Eu(III) it has held only in oxides and a fluoride. Beside Cl and Br, r²SCAN left that ion partly divalent, and its shift 4 mm/s too low. We haven't compared this nucleus's calculated couplings with measured ones.", "Spin–orbit coupling is left out, which can move the gradients at and beside Eu. In our tests it moved some heavy elements' by next to nothing, and Bi's in Bi₂Se₃ by over half.", "The gradients are those of the magnetic state, whose order, uneven filling of the orbitals or slight distortion can give a site a gradient or an asymmetry that the structure's symmetry forbids.", "In a metal, Eu that is really trivalent or of intermediate valence can come out too nearly divalent, with a shift that is several mm/s too low.", "The remaining notes are on the crystal's structure and ground state.", "r²SCAN puts Eu's filled 4f levels too high, which narrows the gap of a compound of divalent Eu or closes it, and its volume can be 5% too small.", "r²SCAN can choose the wrong magnetic order in a metal."], "caution": "The crystal's structure or ground state is in some doubt; see the notes after the results.", "values": {"sites": {"Eu": {"isomer_shift_mm_per_s": -9.8, "quadrupole_coupling_mm_per_s": 6.76, "Vzz_1e21_V_per_m2": 5.38, "asymmetry": 0, "Vzz_axis": "along c"}}}, "structure": {"cell": {"a": 4.172, "c": 8.226}, "sites": [["Eu", "1a", 0, 0, 0], ["Rh", "1b", 0, 0, 0.5], ["Al", "4i", 0, 0.5, 0.3321], ["Si", "2h", 0.5, 0.5, 0.1425]], "relaxed_in": "r²SCAN", "starting_structure": "a measured one from the Crystallography Open Database"}, "ground_state": {"method": "r²SCAN", "program": "dft", "energy_above_hull_meV_per_atom": 0, "magnetic_order": "antiferromagnetic", "kind_of_order_is_decided_in_this_method": false}, "notes_on_the_results": {"notes": ["No hyperfine field is given, since in our tests at Eu and Gd its contact part was 3 to 8 times the whole measured field.", "The remaining notes are on the crystal's structure and ground state.", "The magnetic order is undecided, since the lowest states are too close to rank with confidence."]}, "run_times": {"this_property": ["r²SCAN single point with electric field gradients, 2 runs (16 atoms, spin-polarised): 19 s (294 k-points) and 31 s (640 k-points) on 16 vCPUs (AMD EPYC)."]}}